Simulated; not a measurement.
{"formula": "C15H13BrCl2N2O3", "space_group": "P-1", "property": "refractive index and optical absorption", "method": {"name": "r²SCAN+rVV10 by independent particles, moved to HSE06's gap, without excitons, local fields, phonons or spin–orbit coupling", "program": "dft", "known_error": "In our tests on three crystals of molecules or rare-gas atoms the refractive index was 6 to 9% too high, partly because their relaxed cells are denser than the measured ones."}, "notes": ["Local fields, which are strong in a molecule or a molecular ion, would lower the index most along its bonds, and can halve the birefringence, though they hardly changed a carbonate's.", "The onsets rest on HSE06's gap, which is too narrow in such crystals, and leave out excitons, which lower a real edge and so take back much of that error, or reverse it. In our two tests, that gap lay 0.3 and 0.4 eV above the measured edge of absorption.", "Coordinates of k are in the reciprocal axes of the conventional cell.", "The remaining notes are on the crystal's structure and ground state.", "In a crystal of molecules, the gap in r²SCAN+rVV10 was typically 35 to 45% narrower than by G₀W₀ in our tests."], "values": {"refractive_index_at_long_wavelengths": 1.81, "electronic_permittivity": 3.28, "refractive_index_at_589_nm": 1.86, "refractive_index_at_589_nm_by_polarisation": {"at 30° from a": 1.56, "at 32° from c": 1.97, "nearly perpendicular to the ac plane": 2.03}, "birefringence_at_long_wavelengths": 0.417, "birefringence_at_589_nm": 0.472, "abbe_number": 20, "onset_of_direct_absorption_at_1_per_μm_eV": 4.27, "onset_above_band_gap_eV": 0.53, "onset_of_direct_absorption_at_10_per_μm_eV": 4.42, "direct_absorption_at_589_nm_per_μm": 0, "efficiency_of_an_ideal_solar_cell_0.5_μm_thick_by_direct_absorption_percent": 0.1}, "structure": {"cell": {"a": 3.804, "b": 12.344, "c": 16.699, "alpha": 73.91, "beta": 87.48, "gamma": 87.47}, "sites": [["C", "2i", 0.0117, 0.3858, 0.3359], ["C", "2i", 0.0607, 0.8469, 0.8876], ["C", "2i", 0.125, 0.1998, 0.0309], ["C", "2i", 0.1599, 0.316, 0.0014], ["C", "2i", 0.174, 0.3059, 0.2889], ["C", "2i", 0.201, 0.1852, 0.3422], ["C", "2i", 0.239, 0.155, 0.6899], ["C", "2i", 0.259, 0.1298, 0.9834], ["C", "2i", 0.3267, 0.3618, 0.9247], ["C", "2i", 0.3326, 0.2226, 0.6117], ["C", "2i", 0.374, 0.9378, 0.4178], ["C", "2i", 0.4202, 0.1753, 0.906], ["C", "2i", 0.4533, 0.2915, 0.8763], ["C", "2i", 0.4705, 0.8245, 0.4429], ["C", "2i", 0.4764, 0.0013, 0.3377], ["H", "2i", -0.0635, 0.4663, 0.2927], ["H", "2i", 0.0182, 0.306, 0.2352], ["H", "2i", 0.0586, 0.3704, 0.0386], ["H", "2i", 0.082, 0.1881, 0.7342], ["H", "2i", 0.1705, 0.9852, 0.802], ["H", "2i", 0.1942, 0.4015, 0.3798], ["H", "2i", 0.2229, 0.6494, 0.6281], ["H", "2i", 0.233, 0.0396, 0.0067], ["H", "2i", 0.2219, 0.9763, 0.4591], ["H", "2i", 0.3897, 0.7749, 0.5046], ["H", "2i", 0.4342, 0.3326, 0.2623], ["H", "2i", 0.5139, 0.1512, 0.2478], ["H", "2i", 0.4767, 0.8787, 0.1314], ["O", "2i", 0.0366, 0.9576, 0.8598], ["O", "2i", 0.0543, 0.1528, 0.4108], ["O", "2i", 0.2244, 0.7866, 0.8503], ["N", "2i", 0.3339, 0.0456, 0.7146], ["N", "2i", 0.3967, 0.1151, 0.3049], ["Br", "2i", 0.1827, 0.3761, 0.5796], ["Cl", "2i", 0.3533, 0.6526, 0.2206], ["Cl", "2i", 0.3769, 0.5056, 0.8901]], "relaxed_in": "r²SCAN+rVV10", "starting_structure": "a measured one from the Crystallography Open Database"}, "ground_state": {"method": "r²SCAN+rVV10", "program": "dft", "energy_above_hull_meV_per_atom": 258, "magnetic_order": "none"}, "notes_on_the_results": {"notes": ["Every transition is moved up by 0.75 eV, which makes the least direct gap 3.74 eV, as in HSE06. That is also its band gap.", "The transition across r²SCAN+rVV10's least direct gap, at the zone-boundary point k = (0, 0.5, 0), is forbidden or nearly so: its Kane energy 2|p|²/m is under 0.01 eV. The first transition at that point whose mean Kane energy is 1 eV or more lies 0.73 eV higher.", "Direct absorption that is under 1 per μm, but can still matter in a thick piece, begins at the least direct gap of 3.74 eV.", "Some polarisation reaches 1 per μm at 4.25 eV, and at 4.52 eV all of them do, a spread of 0.27 eV. The first polarisation lies at 39° from b and the last at 30° from a, 86° apart.", "Up to 11 eV, the mean ε₂, smoothed by 0.1 eV, has 7 peaks, of which the lowest in energy and the most prominent are 4.0 at 4.6 eV, 4.1 at 5.1 eV, 2.4 at 6.0 eV and 1.6 at 7.8 eV."]}, "run_times": {"this_property": ["HSE06 single point with band energies (72 atoms, 12 k-points, bands at 4 k-points): 51 s on 32 vCPUs (Intel Xeon).", "r²SCAN+rVV10 single point with independent-particle optics (72 atoms, 28 k-points, 14-point k-mesh for the optics, 301 bands, k·p interpolation between the k-points): 50 s on 16 vCPUs (AMD EPYC).", "r²SCAN+rVV10 single point with independent-particle optics (72 atoms, 28 k-points, 1 k-point for the optics, 102 empty bands): 56 s on 16 vCPUs (Intel Xeon).", "Together these used 55 vCPU-minutes."]}}